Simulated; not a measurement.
{"formula": "LaCu4Al", "space_group": "Cmmm", "property": "plasma frequency and Fermi velocity", "method": {"name": "r²SCAN", "program": "The DFT code and BoltzTraP2 26.3.1", "known_error": "In our tests on 28 metals, its plasma frequencies missed the measured ones by 13% in the median and were mostly too high, most of all in the magnets Fe and FeSn, at 1.7 and 2.6 times the measured."}, "notes": ["BoltzTraP2 interpolated the bands from 347 irreducible k-points. The sums over the Fermi surface are at 300 K, without spin–orbit coupling. The plasma frequency is Drude's, unscreened. All electrons are taken to have one mean free path λ, which isn't calculated. Correlations that make electrons heavier are left out."], "values": {"plasma_frequency_eV": 4.78, "rms_fermi_velocity_1e5_m_per_s": 5.43, "resistivity_times_mean_free_path_1e-16_ohm_m2": 12.5, "lowest_plasma_frequency_eV": 4.06, "highest_plasma_frequency_eV": 5.31, "resistivity_times_mean_free_path_along_best_axis_1e-16_ohm_m2": 10.7, "resistivity_times_mean_free_path_along_worst_axis_1e-16_ohm_m2": 16.0}, "structure": {"cell": {"a": 5.276, "b": 8.858, "c": 4.161}, "sites": [["La", "2a", 0, 0, 0], ["Cu", "4f", 0.25, 0.25, 0.5], ["Cu", "4i", 0, 0.3339, 0], ["Al", "2c", 0.5, 0, 0.5]], "relaxed_in": "r²SCAN", "starting_structure": "a calculated one from the Materials Project"}, "ground_state": {"method": "r²SCAN", "program": "dft", "energy_above_hull_meV_per_atom": 0, "magnetic_order": "none"}, "notes_on_the_results": {"notes": ["The plasma frequency is 5.31 eV along c, 4.88 along b and 4.06 along a, with a root mean square of 4.78. On their own k-mesh, these sums have 0.48 states per eV and atom at the Fermi level.", "The resistivity times λ is 10.7 × 10⁻¹⁶ Ω m² along c, 11.9 along b and 16.0 along a, with a harmonic mean of 12.5."]}, "run_times": {"this_property": ["r²SCAN single point with band energies (6 atoms, 504 k-points, bands at 135 k-points): 17 s on 4 vCPUs (AMD EPYC).", "r²SCAN single point with band energies, 2 runs (6 atoms, 504 k-points): 7 s (bands at 347 k-points) and 10 s (bands at 320 k-points) on 16 vCPUs (AMD EPYC).", "BoltzTraP2, band interpolation and Boltzmann transport, 2 runs (6 atoms, 4 bands): 6 s (135 irreducible k-points) and 6 s (347 irreducible k-points) on 4 vCPUs (Intel Xeon).", "Together these used 6.5 vCPU-minutes."]}}